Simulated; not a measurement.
{"formula": "Ag2BiF5", "space_group": "Pnma", "property": "band gap", "method": {"name": "HSE06, without phonons or spin–orbit coupling, but for the values that name the coupling", "program": "dft", "known_error": "In our tests on 56 compounds of Tl, Pb or Bi, HSE06 without spin–orbit coupling missed the measured gap by 0.5 eV on average, and was usually too wide."}, "notes": ["The change that spin–orbit coupling makes to the gap is from HSE06 made self-consistent with it.", "HSE06's band edges weren't searched for again with the coupling, so its gap with that may really be narrower.", "In our tests on 16 gaps under 4 eV, HSE06 with the coupling was 0.2 eV narrower than measured on average, and it can be 1 eV narrower in an ionic crystal."], "caution": "The crystal's structure or ground state is in some doubt; see the notes after the results.", "structure": {"cell": {"a": 9.92, "b": 7.361, "c": 6.255}, "sites": [["Ag", "8d", 0.1665, 0.0066, 0.0442], ["Bi", "4c", 0.0071, 0.25, 0.5778], ["F", "4c", 0.0036, 0.25, 0.9484], ["F", "4c", 0.1804, 0.25, 0.3489], ["F", "4c", 0.2797, 0.25, 0.8148], ["F", "8d", 0.0885, 0.5421, 0.6572]], "relaxed_in": "r²SCAN", "starting_structure": "a calculated one from the Alexandria database"}, "values": {"band_gap_eV": 4.55, "gap_type": "direct", "valence_top_at": "Γ", "conduction_bottom_at": "Γ", "least_direct_gap_eV": 4.55, "band_gap_with_spin_orbit_eV": 4.06, "least_direct_gap_with_spin_orbit_eV": 4.06}, "ground_state": {"method": "r²SCAN", "program": "dft", "energy_above_hull_meV_per_atom": 21, "band_gap_eV": 3.13, "band_gap_with_spin_orbit_eV": 2.78, "magnetic_order": "none"}, "notes_on_the_results": {"notes": ["The remaining notes are on the crystal's structure and ground state.", "The ground state's band edges weren't searched for again with spin–orbit coupling, so its gap with that may be too wide."]}, "run_times": {"this_property": ["HSE06 single point with band energies (32 atoms, 18 k-points, bands at 6 k-points): 38 s on 16 vCPUs (AMD EPYC).", "HSE06 single point (32 atoms, 12 k-points): 20 s on 16 vCPUs (AMD EPYC).", "HSE06+SOC single point (32 atoms, 12 k-points): 1.8 min on 32 vCPUs (AMD EPYC).", "Together these used 73 vCPU-minutes."]}}